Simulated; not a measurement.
{"formula": "Li2SrSe2", "space_group": "P-3m1", "property": "relaxed structure and formation energy", "method": {"name": "r²SCAN", "program": "dft", "known_error": "On compounds other than oxides and halides in our tests, it missed measured formation enthalpies by 0.06 eV per atom and volumes by 1.6% on average. Its competing phases and elements may have used any of our builds. Put on one zero, their energies agreed within 0.13 meV per atom in nine of ten, but about one magnetic run in fifty ended in another state."}, "notes": ["A learned potential took the relaxation's first steps, and DFT finished it. No distortion of lower symmetry was looked for, except any that an order of spins or orbitals brings, so the crystal may be unstable against one.", "The hull is built from a list of measured and predicted phases of these elements, in the same method. Most of those were relaxed by a learned potential and then loosely by DFT, which in a few left the potential's cell as it was.", "Our list of phases has no other structure of this formula, so none was compared.", "The gap in r²SCAN is typically 20 to 30% too narrow, by our tests."], "structure": {"cell": {"a": 4.33, "c": 7.149}, "sites": [["Li", "2d", "1/3", "2/3", 0.3797], ["Sr", "1a", 0, 0, 0], ["Se", "2d", "1/3", "2/3", 0.7407]], "relaxed_in": "r²SCAN", "before_relaxation": {"source": "a calculated one, made by putting other elements into a structure from the Materials Project or the Crystallography Open Database and relaxing it with the learned potential PET-OMat", "space_group": "P-3m1", "cell": {"a": 4.338, "c": 7.187}, "sites": [["Li", "2d", "1/3", "2/3", 0.3789], ["Sr", "1a", 0, 0, 0], ["Se", "2d", "1/3", "2/3", 0.74]]}}, "values": {"formation_energy_eV_per_atom": -1.796, "energy_above_hull_meV_per_atom": 12, "cohesive_energy_eV_per_atom": 3.8, "band_gap_eV": 3.41, "gap_is_direct": false, "least_direct_gap_eV": 3.81, "density_g_per_cm3": 3.71, "volume_Å3_per_atom": 23.22, "magnetic_order": "none", "dimensions_of_bonding": 3, "is_polar": false, "nearest_neighbours_Å": {"Li–Se": 2.58, "Sr–Se": 3.11}, "neighbours": {"Li": "4 Se (1 at 2.58 and 3 at 2.64 Å) [LiSe₄ tetrahedron]", "Sr": "6 Se at 3.11 Å [SrSe₆ octahedron]", "Se": "4 Li (1 at 2.58 and 3 at 2.64 Å) and 3 Sr at 3.11 Å"}, "shortest_distances_of_other_pairs_Å": {"Li–Li": 3.04, "Li–Sr": 3.69}, "lowest_mixture_of_other_formulas": [{"formula": "Li2Se", "space_group": "Fm-3m", "share_of_atoms": 0.6, "formation_energy_eV_per_atom": -1.429, "structure_is_from": "the Materials Project"}, {"formula": "SrSe", "space_group": "Fm-3m", "share_of_atoms": 0.4, "formation_energy_eV_per_atom": -2.376, "structure_is_from": "the Materials Project"}], "energy_above_that_mixture_meV_per_atom": 12}, "notes_on_the_results": {"notes": ["Through its 4 Se, Li shares edges with 3 Li and 3 Sr, and corners with 6 Li (Li–Se–Li 110°) and 6 Sr. Through its 6 Se, Sr shares edges with 6 Li and 6 Sr, and corners with 12 Li.", "The formation energy is relative to bcc Li, fcc Sr (ferromagnetic in r²SCAN, unlike the real metal; the moments lower that metal by about 8 meV per Sr atom) and trigonal Se.", "No moments survive from a start with parallel spins.", "The band gap is indirect, from Γ to M. The least direct gap lies at Γ."]}, "run_times": {"relaxation_and_ground_state": ["The learned potential PET-MAD, first guess at the structure, which DFT may not use (5 atoms): 14 s on 4 vCPUs (Intel Xeon).", "r²SCAN single point, 2 runs (5 atoms): 8 s (450 k-points) and 11 s (108 k-points, spin-polarised) on 4 vCPUs (Intel Xeon).", "r²SCAN relaxation (5 atoms, 108 k-points, 3 steps): 7 s on 4 vCPUs (Intel Xeon).", "r²SCAN single point with band energies, 2 runs (5 atoms, 108 k-points): 7 s (bands at 22 k-points) and 11 s (bands at 69 k-points) on 4 vCPUs (Intel Xeon).", "Together these used 3.9 vCPU-minutes."]}}